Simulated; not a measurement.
{"formula": "AgNpO4", "space_group": "P2_1/c", "property": "relaxed structure and formation energy", "method": {"name": "r²SCAN", "program": "dft", "known_error": "On compounds of Pa to Cm in our tests, with or without rVV10, it missed over 50 measured formation enthalpies by 0.07 to 0.08 eV per atom and 147 volumes by 2.2% on average."}, "notes": ["A learned potential took the relaxation's first steps, and DFT finished it. No distortion of lower symmetry was looked for, except any that an order of spins or orbitals brings, so the crystal may be unstable against one.", "The values with spin–orbit coupling rest on a further run, with no atom moved. All the others leave it out. With Pa to Cm we haven't tested the coupling's effect on the formation energy against measurement, and it can differ much between functionals and between programs.", "The hull is built from a list of measured and predicted phases of these elements, in the same method. Most of those were relaxed by a learned potential and then loosely by DFT, which in a few left the potential's cell as it was.", "In our tests the cohesive energies of 22 transition metals missed by 0.4 eV per atom on average, and a compound carries its elements' errors in proportion.", "In our tests the cohesive energies of Th to Cm missed by up to 1 eV per atom.", "A label such as O1 counts that element's sites, in the structure's order.", "The formation energy is relative to fcc Ag, α-Np and O₂ molecules.", "Our list of phases has no other structure of this formula, so none was compared.", "Neptunium has no stable isotope, so this crystal is radioactive.", "Where empty 5f levels set the gap, that in r²SCAN can be far narrower than a hybrid functional's, and we haven't tested it against measurement.", "With spin–orbit coupling a gap in r²SCAN is usually too narrow, so it needn't be nearer the real one than the gap without."], "caution": "Some of these results are doubtful; see the notes after them.", "values": {"formation_energy_eV_per_atom": -2.013, "energy_above_hull_meV_per_atom": 29, "cohesive_energy_eV_per_atom": 5.11, "band_gap_eV": 0.52, "gap_is_direct": false, "least_direct_gap_eV": 0.55, "density_g_per_cm3": 7.57, "volume_Å3_per_atom": 14.94, "magnetic_order": "none", "formation_energy_with_spin_orbit_eV_per_atom": -2.061, "band_gap_with_spin_orbit_eV": 0.36, "least_direct_gap_with_spin_orbit_eV": 0.42, "dimensions_of_bonding": 3, "is_polar": false, "nearest_neighbours_Å": {"Np–O": 1.84, "Ag–O": 2.29}, "neighbours": {"Ag": "6 O (2 at 2.29, 2 at 2.38 and 2 at 2.66 Å)", "Np": "6 O (2 at 1.84, 2 at 1.99 and 2 at 2.32 Å) [NpO₆ octahedron, uneven bonds]", "O1": "1 Np at 1.84 Å and 2 Ag at 2.29 and 2.66 Å", "O2": "2 Np at 1.99 and 2.32 Å and 1 Ag at 2.38 Å"}, "shortest_distances_of_other_pairs_Å": {"Ag–Np": 3.49}, "lowest_mixture_of_other_formulas": [{"formula": "Ag2NpO4", "space_group": "C2/m", "share_of_atoms": 0.583, "formation_energy_eV_per_atom": -1.798, "structure_is_from": "Alexandria"}, {"formula": "NpO3", "space_group": "I4/mcm", "share_of_atoms": 0.333, "formation_energy_eV_per_atom": -2.971, "structure_is_by_analogy": true}, {"formula": "O2", "space_group": "C2/m", "share_of_atoms": 0.083, "formation_energy_eV_per_atom": -0.028, "structure_is_from": "the Materials Project"}], "energy_above_that_mixture_meV_per_atom": 29}, "structure": {"cell": {"a": 5.855, "b": 5.349, "c": 6.024, "beta": 108.16}, "sites": [["Ag", "2a", 0, 0, 0], ["Np", "2d", 0.5, 0, 0.5], ["O", "4e", 0.209, 0.1603, 0.4342], ["O", "4e", 0.3695, 0.6977, 0.7081]], "relaxed_in": "r²SCAN", "before_relaxation": {"source": "a calculated one from the Alexandria database", "space_group": "P2_1/c", "cell": {"a": 6.024, "b": 5.343, "c": 6.11, "beta": 108.96}, "sites": [["Ag", "2a", 0, 0, 0], ["Np", "2d", 0.5, 0, 0.5], ["O", "4e", 0.2108, 0.164, 0.427], ["O", "4e", 0.3745, 0.7043, 0.7096]]}}, "notes_on_the_results": {"notes": ["With a gap as narrow as this crystal's, r²SCAN can put the wrong valley lowest, as it does in Ge.", "Through its 6 O, Ag shares edges with 2 Np, and corners with 4 Ag (Ag–O–Ag 109°) and 4 Np. Through its 6 O, Np shares edges with 2 Ag, and corners with 4 Ag and 4 Np (Np–O–Np 138°).", "The relaxed crystal is itself among the listed phases, one from Alexandria.", "No lower state came from starting with parallel or opposed spins.", "The band gap is indirect, from a point near k = (0.31, 0, −0.58) to the zone-boundary point k = (0.5, 0.5, −0.5). The least direct gap lies at a point near k = (0.32, 0, −0.58). Here k is in the reciprocal axes of the conventional cell.", "Spin–orbit coupling changes the gap by at most a third, and on average narrows the direct gaps by under a third of the least one, so the bands are taken not to be inverted by it."]}, "run_times": {"relaxation_and_ground_state": ["The learned potential PET-OMat, first guess at the structure, which DFT may not use (12 atoms): 13 s on 4 vCPUs (Intel Xeon).", "r²SCAN single point, 5 runs (12 atoms): from 16 s (72 k-points) to 59 s (60 k-points, spin-polarised) on 4 vCPUs (AMD EPYC), summing to 3.1 min.", "r²SCAN single point, 2 runs (12 atoms, spin-polarised): 36 s (120 k-points, light settings) and 51 s (60 k-points) on 16 vCPUs (AMD EPYC).", "r²SCAN relaxation (12 atoms, 96 k-points, 10 steps): 40 s on 16 vCPUs (AMD EPYC).", "r²SCAN single point with band energies (12 atoms, 120 k-points, bands at 219 k-points): 20 s on 16 vCPUs (AMD EPYC).", "r²SCAN single point with band energies (12 atoms, 120 k-points, bands at 45 k-points): 27 s on 4 vCPUs (AMD EPYC).", "r²SCAN+SOC single point with band energies, 2 runs (12 atoms, 72 k-points): 43 s (bands at 14 k-points) and 4.0 min (with a search for the band edges over many further k-points) on 16 vCPUs (AMD EPYC).", "Together these used 2.2 vCPU-hours."]}}